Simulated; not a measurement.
{"formula": "MgGeAs2", "space_group": "I-42d", "property": "point defect", "of": {"defect": "interstitial H"}, "method": {"name": "DD-RSH-CAM supercell at one k-point, with the atoms relaxed from where r²SCAN left them after a search in PBEsol, and corrected for its size, with r²SCAN's changes of energy in a larger supercell of 96 atoms", "program": "VASP 6.6.1, with our DFT code for the band gap and the permittivities, and pydefect 0.10.1 for the correction", "known_error": "Hydrogen's levels were 0.13 eV from measured ones on average in eight semiconductors; those tests had no larger supercell and no relaxation in the hybrid."}, "notes": ["Charges from +1 to −3 were calculated, in a supercell of 48 atoms whose images lie 10.9 Å apart. There, at one mean-value k-point, away from Γ, VASP relaxed 20 defect structures with PBEsol, and then, with r²SCAN, the best at each charge that the defect held. A relaxation stops, often at its first step in the second functional, once it is predicted to gain under 4 meV more in the first or 8 meV in the second, and that gain is counted. One that runs out of steps may have up to 50 meV left. The size correction (after Kumagai and Oba) uses a static permittivity of 11.9 to 12.5 by axis.", "Only its likeliest places were calculated, so a lower one may have been missed. Only the nearest neighbours are listed, so longer bonds may be left out.", "The remaining notes are on the crystal's structure and ground state.", "The gap in r²SCAN is typically 20 to 30% too narrow, by our tests."], "caution": "Some of these results are doubtful; see the notes after them.", "values": {"host_band_gap_eV": 1.72, "stable_charges": [1, -1], "transition_levels": [{"charges": "+1/-1", "above_valence_band_eV": 1.24, "below_conduction_band_eV": 0.48}]}, "structure": {"cell": {"a": 5.962, "c": 11.097}, "sites": [["Mg", "4a", 0, 0, 0], ["Ge", "4b", 0, 0, 0.5], ["As", "8d", 0.2752, 0.25, 0.125]], "relaxed_in": "r²SCAN", "starting_structure": "a calculated one from the Materials Project"}, "ground_state": {"method": "r²SCAN", "program": "our DFT code", "energy_above_hull_meV_per_atom": 8, "magnetic_order": "none"}, "notes_on_the_results": {"notes": ["VASP then relaxed the perfect cell and five of the defect's structures in DD-RSH-CAM, on the same lattice. The perfect cell's atoms moved by up to 0.03 Å, which gained 0.04 eV, and the defect's structures were given the same moves beforehand. The valence-band top is the perfect cell's highest level, moved by r²SCAN's step from its k-point to the true top. The gap of 1.72 eV is DD-RSH-CAM's by our DFT code on r²SCAN's structure, plus the 0.03 eV by which relaxing widened it at the cell's k-point. DD-RSH-CAM's share of exact exchange falls from 100% at short range to 10% at long range, which is the inverse of the crystal's electronic permittivity, and is half way between at 0.4 Å.", "With r²SCAN, VASP also relaxed the states that are stable or nearly so in a larger supercell, of 96 atoms whose images lie 13.8 Å apart, and corrected them likewise. That changed their energies by 0.00 eV at +1, +0.01 eV at 0 and +0.08 eV at −1. DD-RSH-CAM wasn't run in that cell, and its energies at those charges are given the same changes.", "As the Fermi level rises through the gap, the defect's charge goes from +1 to −1. (+1/−1) lies 1.24 eV above the valence-band top and 0.48 eV below the conduction-band bottom. It takes more than one electron at once (negative U), and there the charge 0 lies 0.47 eV higher.", "Counting from the valence-band top, the study from r²SCAN's energies, in HSE06's gap of 1.5 eV, has (+1/−1) at 1.04 eV. That puts (+1/−1) 0.47 eV below HSE06's conduction-band bottom.", "At a charge of +1, it has 1 As at 1.54 Å. At a charge of −1, it has 1 Ge at 1.65 Å, and one Ge atom has moved 0.7 Å towards it.", "The defect's own relaxation in DD-RSH-CAM gained 0.03 eV at +1, 0.01 eV at 0, 0.04 eV at −1, 0.04 eV at −2 and 0.02 eV at −3.", "From H₂ gas at 1000 K and 1 bar, whatever else that would form, H⁺ costs 0.65 eV with the Fermi level at the valence-band top.", "The following capture's numbers are only for information, and aren't settled, since one of its two states isn't counted as stable. At a charge of 0 the defect can capture an electron from the conduction-band bottom, which frees 0.94 eV. The atoms then rearrange, by 9.1 amu^½ Å in mass-weighted distance, and give 1.28 eV to phonons, which is more than that, so it gives off no light. Of that relaxation, 0.03 eV is the correction for the cell's size, mostly for the ions' polarisation beyond it. The motion and its forces are only those within the cell. An atom moves by 1.5 Å or more, so that distance is too long if a like site lies nearer. By the forces that set off that motion, the phonons' mean energy is 13 meV, and so the Huang–Rhys factor is 97. The two states' parabolas cross 0.02 eV up, which is the classical barrier to capture without light. Any error in DD-RSH-CAM's gap passes into these energies. This capture is at the level (0/−1), 0.78 eV above the valence-band top and 0.94 eV below the conduction-band bottom. That isn't among the levels above, since the state at a charge of 0 misses being stable by 0.47 eV where it comes nearest. In that state, with one unpaired electron and 73% of the atoms' spin on two Ge and three As, it has 1 As at 1.54 Å.", "At a charge of −3 at least one starting structure didn't settle, or rearranged the whole cell, and is left out."]}, "run_times": {"this_property": ["Our DFT code, r²SCAN DFPT permittivity and Born charges with their ground state (8 atoms, 147 k-points, 8×8×8 k-mesh for the density and further k-points of its own for the field's response): 40 s on 16 vCPUs (AMD EPYC).", "Our DFT code, RPA@r²SCAN dielectric matrix at one q-point with its ground state (8 atoms, 4 k-points, 823 empty bands, 150 eV screening cutoff): 15 s on 16 vCPUs (AMD EPYC).", "Our DFT code, DD-RSH-CAM single point (8 atoms, 75 k-points): 39 s on 16 vCPUs (AMD EPYC).", "Our DFT code, DD-RSH-CAM's screened stand-in single point with band energies (8 atoms, 75 k-points, bands at 5 k-points): 88 s on 16 vCPUs (AMD EPYC).", "Our DFT code, r²SCAN single point (8 atoms, 75 k-points): 8 s on 4 vCPUs (AMD EPYC).", "Our DFT code, HSE06 single point with band energies (8 atoms, 75 k-points, bands at 5 k-points): 66 s on 16 vCPUs (AMD EPYC).", "Our DFT code, r²SCAN single point with band energies (8 atoms, 5×5×5 k-mesh, bands at 4 k-points): 11 s on 4 vCPUs (AMD EPYC).", "Our DFT code, r²SCAN DFPT Γ-point phonons, permittivity and Born charges with their ground state (8 atoms, 147 k-points, 8×8×8 k-mesh for the density and further k-points of its own for the field's response): 7.6 min on 4 vCPUs (Intel Xeon Platinum 8259CL).", "pydefect, finite-size charge corrections, 37 runs: 2 to 5 s each on 4 vCPUs, summing to 97 s.", "Its runs, timed or not, include those on the perfect crystal, and the semilocal search for the defect's structures."]}}